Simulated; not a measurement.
{"formula": "TiTa6Sn", "space_group": "Amm2", "property": "magnetic ground state among collinear orders", "method": {"name": "r²SCAN", "program": "dft", "known_error": "On metals with no moment on V to Ni or in an f shell in our tests, it told rightly whether a magnet has a net moment or is an antiferromagnet in 4 of 7, gave moments to 7 of 18 that have no magnetic order, and made weak magnets' moments several times too large. Its competing phases and elements may have used any of our builds. Put on one zero, their energies agreed within 0.13 meV per atom in nine of ten, but about one magnetic run in fifty ended in another state."}, "notes": ["The moments are spins alone, and a site's is that within a sphere whose radius is about 0.4 of its atom's shortest bond.", "A label such as Ta4 counts that element's sites, in the structure's order.", "The values with spin–orbit coupling rest on a further run, with no atom moved and the spins started along c. All the others leave it out.", "The polarisation is averaged over about 0.1 eV."], "caution": "Some of these results are doubtful; see the notes after them.", "values": {"magnetic_order": "ferromagnetic", "kind_of_order_is_decided_in_this_method": false, "net_moment_μB_per_formula_unit": 0.45, "magnetisation_T": 0.036, "site_moments_μB": {"Ti": 0.17, "Ta4": 0.04}, "spin_polarisation_at_fermi_level_percent": 5, "with_spin_orbit": {"sizes_of_spin_moments_μB": {"Ti": 0.14}, "net_spin_moment_μB_per_formula_unit": 0.36}, "without_it_on_the_same_k_points": {"sizes_of_spin_moments_μB": {"Ti": 0.17}, "net_spin_moment_μB_per_formula_unit": 0.44}, "list_of_orders": [{"order": "parallel spins", "energy_meV_per_magnetic_atom": 0}, {"order": "spins opposed in all of the Ti–Ti pairs at 3.43 Å and none at 6.53 Å (0.4 μB on Ti)", "energy_meV_per_magnetic_atom": 0.7}, {"order": "spins opposed in all of the Ti–Ti pairs at 3.43 Å and half at 6.53 Å (0.3 μB on Ti)", "energy_meV_per_magnetic_atom": 3.5}, {"order": "spins opposed in half of the Ti–Ti pairs at 3.43 Å and none at 6.53 Å", "energy_meV_per_magnetic_atom": 4.7}]}, "structure": {"cell": {"a": 3.424, "b": 9.25, "c": 9.235}, "sites": [["Ti", "2a", 0, 0, 0], ["Ta", "2a", 0, 0, 0.4849], ["Ta", "2b", 0.5, 0, 0.239], ["Ta", "4d", 0, 0.2424, 0.2409], ["Ta", "4e", 0.5, 0.2493, 0.4909], ["Sn", "2b", 0.5, 0, 0.7446]], "relaxed_in": "r²SCAN", "starting_structure": "a calculated one from the Alexandria database"}, "ground_state": {"method": "r²SCAN", "program": "dft", "energy_above_hull_meV_per_atom": 75}, "notes_on_the_results": {"notes": ["By their coarse meshes of k-points, the list's energies can be several meV off.", "The magnetic order is undecided, since the lowest states are too close to rank with confidence. One of them has opposed spins and no net moment, and the values are for another. DFT often gives a metal weak moments that the real one lacks, so this one's may not be real.", "This is the lowest state found from eight collinear starts. The list's distances and energies, per Ti, are from rougher runs with fewer k-points, on the structure relaxed from parallel spins. With the two compared states relaxed and with the full k-points, the best other state lies 1.2 meV per Ti higher. The list leaves out the state without moments, which lies at +7.0."]}}